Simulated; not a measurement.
{"formula": "CmBr3·6H2O", "space_group": "P2/c", "property": "electric field gradients and quadrupole couplings", "method": {"name": "r²SCAN+rVV10", "program": "dft", "known_error": "In our tests on 74 crystals, none a known magnet or with a U, 83 quadrupole couplings lay typically 10% from the measured ones, but small ones can be far off, and in four salts with nearly degenerate d orbitals Fe's Mössbauer splittings were mostly 1.6 to 3 times too large."}, "notes": ["The gradients are for atoms at rest. Vzz is the tensor's principal value of largest size. A coupling is the size of eQVzz/h, for the isotope's tabulated quadrupole moment Q (Stone, IAEA, INDC(NDS)-0833, 2021). A site's number counts its element's sites in the structure's order.", "Spin–orbit coupling is left out, which can move the gradients at and beside Cm. In our tests it moved some heavy elements' by next to nothing, and Bi's in Bi₂Se₃ by over half.", "The gradients are those of the magnetic state, whose order, uneven filling of the orbitals or slight distortion can give a site a gradient or an asymmetry that the structure's symmetry forbids. Where it makes a site's atoms differ, the largest is given. An NQR line leaves out the hyperfine field of that order, which would split it.", "Our tests had no ²H. Where water or a CH₃, NH₃ or NH₄ group turns, a measured coupling is an average, and can be far smaller.", "The remaining notes are on the crystal's structure and ground state.", "Nearly all the compounds of Cm from which the hull is built are copies of like elements' compounds, so a missing competing phase is likelier than usual.", "In a crystal of molecules, the gap in r²SCAN+rVV10 was typically 35 to 45% narrower than by G₀W₀ in our tests.", "With spin–orbit coupling a gap in r²SCAN+rVV10 is usually too narrow, so it needn't be nearer the real one than the gap without.", "r²SCAN+rVV10 can choose the wrong magnetic order, or give one to a crystal that really has none."], "caution": "The crystal's structure or ground state is in some doubt; see the notes after the results.", "values": {"sites": {"Cm": {"Vzz_1e21_V_per_m2": null}, "O1": {"Vzz_1e21_V_per_m2": -14.1, "asymmetry": 0.69, "isotope": "17O", "quadrupole_coupling_size_MHz": 8.75, "highest_NQR_line_MHz": 2.44}, "O2": {"Vzz_1e21_V_per_m2": -14.5, "asymmetry": 0.71, "isotope": "17O", "quadrupole_coupling_size_MHz": 8.98, "highest_NQR_line_MHz": 2.49}, "O3": {"Vzz_1e21_V_per_m2": -14.5, "asymmetry": 0.7, "isotope": "17O", "quadrupole_coupling_size_MHz": 8.99, "highest_NQR_line_MHz": 2.5}, "H1": {"Vzz_1e21_V_per_m2": 3.54, "asymmetry": 0.14, "isotope": "2H", "quadrupole_coupling_size_MHz": 0.244, "highest_NQR_line_MHz": 0.192}, "H2": {"Vzz_1e21_V_per_m2": 3.64, "asymmetry": 0.13, "isotope": "2H", "quadrupole_coupling_size_MHz": 0.252, "highest_NQR_line_MHz": 0.197}, "H3": {"Vzz_1e21_V_per_m2": 3.57, "asymmetry": 0.14, "isotope": "2H", "quadrupole_coupling_size_MHz": 0.247, "highest_NQR_line_MHz": 0.194}, "H4": {"Vzz_1e21_V_per_m2": 3.84, "asymmetry": 0.12, "isotope": "2H", "quadrupole_coupling_size_MHz": 0.265, "highest_NQR_line_MHz": 0.207}, "H5": {"Vzz_1e21_V_per_m2": 3.73, "asymmetry": 0.13, "isotope": "2H", "quadrupole_coupling_size_MHz": 0.258, "highest_NQR_line_MHz": 0.202}, "H6": {"Vzz_1e21_V_per_m2": 3.71, "asymmetry": 0.12, "isotope": "2H", "quadrupole_coupling_size_MHz": 0.256, "highest_NQR_line_MHz": 0.2}, "Br1": {"Vzz_1e21_V_per_m2": -2.02, "asymmetry": 0.55, "Vzz_axis": "along b", "isotope": "79Br", "quadrupole_coupling_size_MHz": 15.1, "highest_NQR_line_MHz": 7.9}, "Br2": {"Vzz_1e21_V_per_m2": 5.83, "asymmetry": 0.37, "Vzz_axis": "at 66° to the line to its nearest atom, an H", "isotope": "79Br", "quadrupole_coupling_size_MHz": 43.5, "highest_NQR_line_MHz": 22.2}}}, "structure": {"cell": {"a": 8.1, "b": 6.678, "c": 12.454, "beta": 127.15}, "sites": [["Cm", "2e", 0, 0.1663, 0.25], ["O", "4g", 0.0536, 0.4264, 0.1395], ["O", "4g", 0.2713, 0.064, 0.2294], ["O", "4g", 0.3273, 0.3208, 0.4329], ["H", "4g", 0.0303, 0.4512, 0.8916], ["H", "4g", 0.1933, 0.4714, 0.1757], ["H", "4g", 0.2541, 0.0961, 0.1463], ["H", "4g", 0.3328, 0.0692, 0.754], ["H", "4g", 0.3653, 0.3478, 0.5223], ["H", "4g", 0.4538, 0.2678, 0.4501], ["Br", "2f", 0.5, 0.6296, 0.25], ["Br", "4g", 0.209, 0.1607, 0.9509]], "relaxed_in": "r²SCAN+rVV10", "starting_structure": "a guess, made by putting other elements into another crystal's structure, with its cell estimated from like compounds, by learned potentials and a fit to DFT's volumes"}, "ground_state": {"method": "r²SCAN+rVV10", "program": "dft", "energy_above_hull_meV_per_atom": 0, "magnetic_order": "ferromagnetic", "kind_of_order_is_decided_in_this_method": false}, "notes_on_the_results": {"notes": ["In 10²¹ V/m², Vzz comes out as −25.2 (asymmetry 0.69) at Cm. That isn't given as a value, since the f shell may be partly filled, and this calculation can't be relied on for which of its orbitals are filled.", "By Löwdin's projections, Br1's p orbital along the axis of Vzz holds 1.89 electrons, and the two across it 1.86 each on average; Br2's p orbital along the axis of Vzz holds 1.79 electrons, and the two across it 1.86 each on average. These counts move charge from anions to cations, so they compare only between sites with like neighbours, and to about 0.03 electron. In our tests an imbalance of under 0.2 electron followed the gradient poorly.", "The remaining notes are on the crystal's structure and ground state.", "The magnetic order is undecided, since the lowest states are too close to rank with confidence.", "The gap depends on the order: in r²SCAN+rVV10 and on the same k-points, another state, with opposed spins and no net moment, has a gap that is 0.06 eV wider."]}, "run_times": {"this_property": ["r²SCAN+rVV10 single point with electric field gradients (44 atoms, 72 k-points, spin-polarised): 77 s on 16 vCPUs (Intel Xeon).", "r²SCAN+rVV10 single point (44 atoms, 72 k-points, spin-polarised): 80 s on 16 vCPUs (Intel Xeon).", "Together these used 42 vCPU-minutes."]}}